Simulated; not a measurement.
{"formula": "SrFe2(SO3)4", "space_group": "P2/m", "property": "relaxed structure and formation energy", "method": {"name": "r²SCAN+U (U = 2.5 eV on Fe)", "program": "dft", "known_error": "On oxides and halides with a U in our tests, it missed measured formation enthalpies by 0.03 eV per atom and volumes by 1% on average. Its competing phases and elements may have used any of our builds. Put on one zero, their energies agreed within 0.13 meV per atom in nine of ten, but about one magnetic run in fifty ended in another state."}, "notes": ["A learned potential took the relaxation's first steps, and DFT finished it. No distortion of lower symmetry was looked for, except any that an order of spins or orbitals brings, so the crystal may be unstable against one.", "The hull is built from a list of measured and predicted phases of these elements, in the same method. Most of those were relaxed by a learned potential and then loosely by DFT, which in a few left the potential's cell as it was.", "The energies of the metals with a U, and of O₂, F₂ and Cl₂, each have a shift that is fitted to measured formation enthalpies.", "A label such as Fe1 counts that element's sites, in the structure's order.", "Our list of phases has no other structure of this formula, so none was compared.", "Its gap is called direct or indirect in the zone of the magnetic cell, which is twice as large as the crystal's primitive cell and folds its bands.", "In our tests on oxides, the gap in r²SCAN with a U missed measured ones by 0.5 eV on average, and was about as often too wide as too narrow.", "r²SCAN+U can choose the wrong magnetic order, or give one to a crystal that really has none."], "structure": {"cell": {"a": 7.029, "b": 5.217, "c": 7.137, "beta": 91.8}, "sites": [["Sr", "1a", 0, 0, 0], ["Fe", "1c", 0, 0, 0.5], ["Fe", "1e", 0.5, 0.5, 0], ["S", "2m", 0.3942, 0, 0.7779], ["S", "2n", 0.2012, 0.5, 0.3702], ["O", "2m", 0.2664, 0, 0.6024], ["O", "2n", 0.3671, 0.5, 0.2411], ["O", "4o", 0.077, 0.2665, 0.3049], ["O", "4o", 0.3193, 0.2274, 0.8967]], "relaxed_in": "r²SCAN+U (U = 2.5 eV on Fe)", "before_relaxation": {"source": "a calculated one from the Open Quantum Materials Database", "space_group": "P2/m", "cell": {"a": 6.903, "b": 5.195, "c": 7.027, "beta": 92.03}, "sites": [["Sr", "1a", 0, 0, 0], ["Fe", "1c", 0, 0, 0.5], ["Fe", "1e", 0.5, 0.5, 0], ["S", "2m", 0.3991, 0, 0.7787], ["S", "2n", 0.2029, 0.5, 0.376], ["O", "2m", 0.2759, 0, 0.5946], ["O", "2n", 0.378, 0.5, 0.2521], ["O", "4o", 0.0771, 0.2658, 0.3033], ["O", "4o", 0.3163, 0.2287, 0.8972]]}}, "values": {"formation_energy_eV_per_atom": -1.676, "energy_above_hull_meV_per_atom": 158, "band_gap_eV": 1.97, "gap_is_direct": false, "least_direct_gap_eV": 1.99, "density_g_per_cm3": 3.3, "volume_Å3_per_atom": 13.77, "magnetic_order": "antiferromagnetic", "kind_of_order_is_decided_in_this_method": true, "net_moment_μB_per_formula_unit": 0.0, "dimensions_of_bonding": 3, "is_polar": false, "nearest_neighbours_Å": {"S–O": 1.51, "Fe–O": 1.98, "Sr–O": 2.62}, "neighbours": {"Sr": "8 O (4 at 2.62 and 4 at 2.66 Å) [distorted SrO₈ cube; 2 more O at 3.45 Å]", "Fe1 and Fe2": "6 O at 1.98 to 2.05 Å [FeO₆ octahedron, angles 85 to 95°]", "S1 and S2": "3 O at 1.51 to 1.56 Å", "O1 and O2": "1 S at 1.51 to 1.52 Å and 1 Fe at 1.98 to 1.99 Å (S–O–Fe 146 to 157°)", "O3 and O4": "1 S at 1.56 Å, 1 Fe at 2.03 to 2.05 Å (S–O–Fe 119 to 121°) and 1 Sr at 2.62 to 2.66 Å"}, "shortest_distances_of_other_pairs_Å": {"Sr–Fe": 3.57}, "lowest_mixture_of_other_formulas": [{"formula": "FeSO4", "space_group": "Cmcm", "share_of_atoms": 0.632, "formation_energy_eV_per_atom": -1.642, "structure_is_from": "the Materials Project"}, {"formula": "SrSO4", "space_group": "Pnma", "share_of_atoms": 0.316, "formation_energy_eV_per_atom": -2.52, "structure_is_from": "the Materials Project"}, {"formula": "S", "share_of_atoms": 0.053}], "energy_above_that_mixture_meV_per_atom": 158}, "notes_on_the_results": {"notes": ["Through its 8 O, Sr shares edges with 2 Fe and 2 S, and corners with 4 Fe and 4 S. Through its 6 O, Fe1 shares edges with 2 Sr, and corners with 6 S. Through its 6 O, Fe2 shares corners with 4 Sr and 6 S. Through its 3 O, S1 shares an edge with 1 Sr, and corners with 3 Fe. Through its 3 O, S2 shares corners with 2 Sr and 3 Fe.", "The formation energy is relative to fcc Sr (ferromagnetic in r²SCAN, unlike the real metal; the moments lower that metal by about 8 meV per Sr atom), Fe's fitted energy, orthorhombic S₈ and O₂'s fitted energy.", "Occupations of the d shells' natural orbitals, out of 1 for each spin, with U = 2.5 eV on Fe: Fe1, majority 1.00 × 2, 0.99 × 3 and minority 0.26, 0.24, 0.09 × 2, 0.06; Fe2, majority 1.00 × 2, 0.99 × 3 and minority 0.24, 0.23, 0.10, 0.09, 0.07."]}, "run_times": {"relaxation_and_ground_state": ["The learned potential PET-OMat, first guess at the structure, which DFT may not use (19 atoms): 10 s on 4 vCPUs (AMD EPYC).", "r²SCAN+U single point, 7 runs (19 atoms, 48 k-points): from 11 s (light settings) to 29 s (spin-polarised) on 4 vCPUs (AMD EPYC), summing to 2.2 min.", "r²SCAN+U single point, 11 runs (spin-polarised): from 7 s (38 atoms, 24 k-points, light settings) to 30 s (38 atoms, 84 k-points) on 16 vCPUs (AMD EPYC), summing to 2.5 min.", "r²SCAN+U relaxation (19 atoms, 48 k-points, spin-polarised, 6 steps): 15 s on 16 vCPUs (AMD EPYC).", "r²SCAN+U single point with band energies, 2 runs (38 atoms, 84 k-points, spin-polarised): 52 s (bands at 30 k-points) and 95 s (bands at 77 k-points) on 16 vCPUs (AMD EPYC).", "Together these used 93 vCPU-minutes."]}}